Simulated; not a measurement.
{"material": "amorphous SiO₂/largely crystalline HfO₂ with an oxide layer of 75% La and 25% Al", "family": "dipole layers between amorphous silica and largely crystalline hafnia", "design": {"dopant": "La", "codopant": "Al", "share": 25}, "added_cations_1e14_per_cm2": {"Al": 1.81, "La": 5.44}, "method": "Learned potentials made this structure. NEP89 quenched the two films, and PET-MAD relaxed them, and then, with every mass set to 25 u, melted the middle of the stack at 5000 K, held it at 3200 K for 4.5 ps, cooled it to 1400 K in 9 ps and then to 100 K, and relaxed it. r²SCAN at 500 eV (PAW, Γ point, dipole correction) then relaxed it for up to 12 steps, towards 0.12 eV/Å. Atoms tagged 0 stayed where the potentials put them, and those tagged 2 moved as one body. The undoped stacks' and crystalline oxides' values were calculated beforehand in the DFT code, with the same PAW files. A threshold shift is the vacuum step of a blank, which is the same stack with a layer of HfO₂, less this stack's.", "check_against_measurements": "This method missed its check: for six elements, differences between mean shifts were 0.32 V off, where 0.25 was allowed and predicting no change gives 0.44. That supports a large change's direction, and not its size. The other quantities are unchecked. Measured with Al alone, in other stacks: +40 mV for each 10¹⁴/cm² (Suarez-Segovia et al., IEEE Electron Device Letters), and +0.12 V for 0.56 nm of its oxide (Zheng et al., IEEE Transactions on Electron Devices, 2022).", "limits": "There is no silicon channel, gate metal or fixed charge, and the layer was put at the interface by hand. The potentials have no explicit long-range electrostatics. PET-MAD's energies favour large dipoles more than r²SCAN's do, so it probably exaggerates differences between layers. The slab's free faces can set its gap. The melt's height is fixed by an assumed volume for each oxide, which the added thickness mostly repeats.", "note": "This is one small glass. Its step scatters from glass to glass by 0.6 to 1.2 V, depending on the layer, so only the mean of many is a prediction. A state's shares are as the DFT code divides it among the atoms, and another division would give other shares.", "zero_of_the_shifts": "The blank only adds HfO₂ to HfO₂, which should shift nothing, yet its vacuum step lies 0.26 ± 0.05 V from that of the stack with no layer, for an unknown cause. So the zero of these shifts is unsure by about that much, and those from the blank were mostly more negative than the measured ones.", "threshold_shift_of_all_cells_V": {"mean": -0.486, "standard_error": 0.073, "cells": 128, "mean_from_the_stack_with_no_layer": -0.221}, "r2SCAN": {"vacuum_step_hafnia_less_silica_eV": -1.421, "slab_gap_eV": 4.058, "highest_filled_state_shares": {"O": 0.94, "Si": 0.04, "Hf": 0.0, "Al": 0.0, "La": 0.01}, "lowest_empty_state_shares": {"O": 0.4, "Si": 0.0, "Hf": 0.6, "Al": 0.0, "La": 0.0}, "threshold_shift_V": -0.219, "largest_force_left_eV_per_angstrom": 2.198, "dopants": {"Al": {"effective_coordination_number": 4.35, "oxygen_bond_angstrom": 1.81, "share_of_its_oxygens_on_Si": 0.44, "share_of_its_oxygens_on_Hf": 0.56}, "La": {"effective_coordination_number": 5.29, "oxygen_bond_angstrom": 2.416, "share_of_its_oxygens_on_Si": 0.61, "share_of_its_oxygens_on_Hf": 0.46}}, "Si_O_Si_bridges": 39, "oxygens_on_one_Si": 17, "O_O_bonds": 0}, "HSE06_on_that_structure": {"vacuum_step_hafnia_less_silica_eV": -1.563, "slab_gap_eV": 5.111}, "structure_from_the_learned_potentials": {"cell_angstrom": [10.5, 10.5, 29.0], "elements": "O O Si O Si O Si O O O O Si O Si O O Si O O O O O O Si O O O O Si O O O Si Si Si O O Si O O Si O Si O O Si Si O O Si O Si Si O Si Si O O O O O O O O O O O Si O O Si Si O O Hf Hf O O O Hf Hf O O O O Hf Hf O Hf O Hf Hf O O O O O O O Hf Hf O O O O O O O O O Hf Hf O O O Hf Hf O O Hf O Hf O O O O Hf O Hf Hf O Hf Hf O O O O O Hf O Hf O O O O Al Al O O O O O O O O La O La La La La O La O", "tags": "00001100111011010101000000110000100001011011001110101111010001100100101011122122111212212221211121221111211112211212122221222111222112221212122111111111111111111111", "positions_angstrom": [[2.664, 7.051, 7.335], [5.564, 3.476, 7.806], [6.219, 0.589, 6.836], [2.446, 10.055, 8.746], [4.332, 3.929, 11.75], [8.241, 1.223, 13.062], [6.163, 3.412, 6.306], [1.375, 8.033, 5.302], [6.611, 8.939, 13.954], [6.645, 6.68, 9.968], [8.955, 3.639, 12.073], [8.824, 4.387, 7.124], [2.889, 4.228, 12.424], [8.878, 1.887, 16.844], [7.292, 1.156, 7.948], [8.412, 1.661, 10.341], [5.41, 6.345, 5.812], [4.088, 6.947, 9.766], [6.736, 7.254, 5.503], [1.037, 8.149, 9.979], [0.376, 8.959, 7.553], [8.032, 5.595, 7.804], [9.531, 3.603, 8.364], [0.558, 3.048, 8.386], [3.46, 4.846, 8.384], [6.916, 9.828, 6.102], [5.183, 5.329, 11.739], [5.174, 7.908, 11.971], [0.179, 8.973, 5.955], [4.008, 6.889, 5.118], [3.392, 2.081, 8.406], [5.607, 4.732, 5.488], [1.03, 1.265, 10.692], [7.649, 8.38, 6.294], [3.836, 6.4, 8.262], [9.908, 4.815, 5.983], [5.872, 1.86, 5.839], [10.484, 7.386, 13.746], [5.21, 6.528, 7.411], [0.771, 5.538, 10.366], [8.894, 2.067, 11.884], [7.77, 8.082, 7.904], [5.284, 6.729, 10.88], [9.171, 7.041, 9.767], [9.162, 8.438, 5.656], [3.307, 0.58, 7.784], [7.854, 6.806, 8.893], [1.517, 7.004, 14.033], [0.271, 0.091, 9.865], [0.934, 4.253, 5.878], [4.766, 2.602, 12.66], [4.21, 3.451, 8.67], [7.109, 1.164, 9.568], [2.45, 7.012, 20.053], [0.994, 9.413, 8.986], [5.102, 8.778, 13.361], [0.987, 2.714, 5.256], [4.483, 3.403, 10.242], [1.383, 4.032, 7.407], [1.86, 5.415, 5.244], [4.829, 0.07, 7.532], [1.02, 2.726, 9.906], [5.842, 0.741, 10.298], [2.594, 0.757, 6.329], [7.766, 3.491, 6.324], [9.071, 0.682, 15.819], [0.278, 0.039, 5.449], [2.464, 6.873, 5.715], [4.074, 8.231, 14.489], [0.528, 1.597, 7.638], [0.086, 6.958, 10.518], [1.073, 1.298, 6.108], [7.657, 3.472, 19.761], [10.254, 7.097, 12.143], [8.76, 5.174, 19.661], [2.491, 8.688, 23.461], [1.021, 8.69, 22.068], [4.934, 1.494, 18.185], [8.992, 8.699, 21.86], [2.493, 1.686, 23.461], [8.944, 8.714, 19.702], [10.15, 0.085, 20.145], [4.988, 6.988, 20.262], [1.346, 10.439, 23.882], [10.052, 1.906, 18.049], [2.492, 5.184, 23.459], [10.409, 3.437, 22.345], [4.505, 3.427, 20.145], [7.746, 5.189, 23.445], [3.79, 6.936, 23.831], [5.155, 6.938, 22.355], [3.7, 1.546, 19.727], [3.789, 10.437, 23.836], [10.168, 4.779, 18.109], [3.632, 5.588, 15.715], [9.466, 6.333, 14.555], [8.992, 1.688, 21.863], [2.036, 4.823, 18.822], [1.024, 5.186, 22.062], [5.153, 10.438, 22.358], [3.649, 8.603, 19.625], [5.41, 2.889, 15.551], [4.909, 10.378, 20.218], [1.359, 0.169, 16.469], [3.738, 8.692, 21.875], [4.976, 5.499, 18.247], [10.179, 6.835, 20.092], [7.654, 10.443, 19.797], [4.684, 10.339, 13.009], [6.268, 8.689, 22.062], [5.156, 3.437, 22.355], [1.086, 6.818, 18.511], [10.221, 3.392, 20.243], [6.27, 1.686, 22.069], [2.664, 7.898, 17.701], [10.411, 6.938, 22.344], [0.933, 0.169, 18.329], [9.043, 6.941, 23.813], [6.6, 10.436, 23.88], [7.745, 8.689, 23.447], [8.996, 5.19, 21.86], [6.349, 7.002, 18.652], [1.345, 3.438, 23.882], [9.041, 10.441, 23.824], [3.742, 1.685, 21.875], [2.591, 1.466, 13.934], [10.052, 4.966, 15.959], [0.042, 1.605, 11.973], [7.747, 1.687, 23.451], [10.407, 10.441, 22.348], [3.79, 3.433, 23.831], [6.224, 10.405, 18.261], [8.703, 1.726, 19.808], [6.27, 5.189, 22.061], [6.6, 3.441, 23.876], [1.348, 6.935, 23.876], [2.497, 10.24, 19.471], [9.04, 3.44, 23.816], [2.759, 7.24, 15.657], [3.742, 5.184, 21.875], [3.712, 5.304, 19.782], [1.024, 1.689, 22.066], [6.602, 6.94, 23.875], [7.695, 6.966, 20.111], [2.478, 0.931, 11.241], [3.615, 1.142, 12.533], [0.818, 3.505, 18.843], [0.016, 8.738, 18.36], [10.092, 8.879, 14.212], [7.641, 5.598, 17.913], [7.706, 8.545, 18.024], [1.931, 2.111, 18.855], [6.467, 10.334, 16.292], [7.642, 1.596, 17.886], [5.148, 8.652, 18.242], [0.559, 0.566, 14.412], [8.661, 3.349, 16.208], [6.336, 1.163, 14.299], [6.169, 3.597, 17.569], [8.094, 8.83, 15.623], [0.56, 4.457, 12.293], [0.745, 3.848, 14.954], [3.292, 3.55, 14.828], [0.885, 6.404, 16.532]]}, "structure_after_r2SCAN": {"cell_angstrom": [10.5, 10.5, 29.0], "elements": "O O Si O Si O Si O O O O Si O Si O O Si O O O O O O Si O O O O Si O O O Si Si Si O O Si O O Si O Si O O Si Si O O Si O Si Si O Si Si O O O O O O O O O O O Si O O Si Si O O Hf Hf O O O Hf Hf O O O O Hf Hf O Hf O Hf Hf O O O O O O O Hf Hf O O O O O O O O O Hf Hf O O O Hf Hf O O Hf O Hf O O O O Hf O Hf Hf O Hf Hf O O O O O Hf O Hf O O O O Al Al O O O O O O O O La O La La La La O La O", "tags": "00001100111011010101000000110000100001011011001110101111010001100100101011122122111212212221211121221111211112211212122221222111222112221212122111111111111111111111", "positions_angstrom": [[2.664, 7.051, 7.335], [5.564, 3.476, 7.806], [6.219, 0.589, 6.836], [2.446, 10.055, 8.746], [4.496, 4.12, 11.707], [8.081, 1.167, 13.196], [6.163, 3.412, 6.306], [1.375, 8.033, 5.302], [6.581, 9.054, 13.793], [6.737, 6.78, 9.932], [8.992, 3.498, 12.091], [8.824, 4.387, 7.124], [3.073, 4.389, 12.414], [9.905, 1.819, 16.426], [7.292, 1.156, 7.948], [8.312, 1.494, 10.47], [5.41, 6.345, 5.812], [4.112, 6.982, 9.73], [6.736, 7.254, 5.503], [1.19, 7.992, 9.873], [0.376, 8.959, 7.553], [8.032, 5.595, 7.804], [9.531, 3.603, 8.364], [0.558, 3.048, 8.386], [3.46, 4.846, 8.384], [6.916, 9.828, 6.102], [5.372, 5.467, 11.651], [5.19, 8.035, 11.792], [0.179, 8.973, 5.955], [4.008, 6.889, 5.118], [3.392, 2.081, 8.406], [5.607, 4.732, 5.488], [0.968, 1.171, 10.742], [7.649, 8.38, 6.294], [3.836, 6.4, 8.262], [9.908, 4.815, 5.983], [5.872, 1.86, 5.839], [10.759, 7.519, 13.445], [5.21, 6.528, 7.411], [0.846, 5.298, 10.09], [8.838, 1.92, 12.024], [7.77, 8.082, 7.904], [5.359, 6.83, 10.773], [9.298, 6.992, 9.713], [9.162, 8.438, 5.656], [3.307, 0.58, 7.784], [7.947, 6.817, 8.876], [1.807, 7.659, 13.888], [0.302, -0.069, 9.941], [0.934, 4.253, 5.878], [5.076, 2.84, 12.526], [4.21, 3.451, 8.67], [7.026, 1.266, 9.558], [3.438, 6.79, 19.791], [1.039, 9.326, 8.985], [5.17, 9.06, 13.036], [0.987, 2.714, 5.256], [4.392, 3.484, 10.245], [1.383, 4.032, 7.407], [1.86, 5.415, 5.244], [4.829, 0.07, 7.532], [0.974, 2.606, 9.914], [5.667, 1.0, 10.098], [2.594, 0.757, 6.329], [7.766, 3.491, 6.324], [10.268, 0.674, 15.39], [0.278, 0.039, 5.449], [2.464, 6.873, 5.715], [3.989, 8.955, 14.127], [0.528, 1.597, 7.638], [0.265, 6.738, 10.336], [1.073, 1.298, 6.108], [8.647, 3.372, 19.348], [10.597, 6.76, 11.997], [9.716, 5.072, 19.333], [3.458, 8.554, 23.099], [1.987, 8.557, 21.705], [5.957, 1.428, 17.909], [9.958, 8.565, 21.498], [3.46, 1.552, 23.098], [9.85, 8.629, 19.343], [11.147, 0.025, 19.741], [5.988, 6.851, 19.868], [2.312, 10.305, 23.519], [11.14, 1.904, 17.601], [3.459, 5.05, 23.096], [11.375, 3.303, 21.983], [5.466, 3.308, 19.805], [8.712, 5.055, 23.083], [4.757, 6.802, 23.469], [6.122, 6.804, 21.993], [4.661, 1.42, 19.379], [4.755, 10.303, 23.474], [11.139, 4.709, 17.848], [4.207, 6.121, 15.135], [9.844, 6.672, 14.548], [9.958, 1.554, 21.501], [3.048, 4.639, 18.362], [1.99, 5.052, 21.7], [6.119, 10.304, 21.996], [4.593, 8.438, 19.286], [5.679, 3.133, 15.52], [5.88, 10.241, 19.856], [2.327, -0.721, 16.16], [4.704, 8.558, 21.513], [6.001, 5.381, 17.85], [11.127, 6.668, 19.814], [8.623, 10.347, 19.564], [4.943, 10.557, 12.441], [7.234, 8.555, 21.7], [6.123, 3.303, 21.992], [2.031, 6.617, 18.297], [11.226, 3.232, 19.884], [7.236, 1.552, 21.706], [3.565, 7.768, 17.53], [11.377, 6.804, 21.982], [1.902, -0.039, 17.988], [10.009, 6.807, 23.451], [7.566, 10.302, 23.518], [8.711, 8.555, 23.084], [9.962, 5.056, 21.498], [7.315, 6.924, 18.199], [2.312, 3.304, 23.52], [10.007, 10.307, 23.461], [4.708, 1.551, 21.512], [3.264, 1.619, 13.852], [10.509, 5.21, 15.86], [-0.019, 1.43, 12.026], [8.713, 1.553, 23.089], [11.374, 10.307, 21.986], [4.756, 3.3, 23.468], [7.201, 10.299, 18.023], [9.733, 1.628, 19.419], [7.236, 5.055, 21.698], [7.567, 3.308, 23.514], [2.314, 6.801, 23.514], [3.459, 10.11, 19.131], [10.006, 3.306, 23.454], [3.149, 7.656, 15.473], [4.708, 5.05, 21.512], [4.713, 5.158, 19.389], [1.99, 1.555, 21.704], [7.568, 6.806, 23.512], [8.644, 6.862, 19.679], [2.428, 0.993, 11.404], [3.933, 1.436, 12.197], [1.776, 3.311, 18.43], [0.98, 8.588, 18.191], [10.211, 9.043, 13.367], [8.729, 5.592, 17.413], [8.618, 8.562, 17.636], [2.95, 1.946, 18.426], [7.192, 10.537, 16.029], [8.761, 1.344, 17.544], [6.087, 8.551, 17.874], [1.724, -0.084, 14.022], [9.429, 3.302, 16.0], [6.064, 1.193, 14.336], [7.157, 3.442, 17.161], [8.525, 9.126, 14.952], [0.673, 4.177, 12.119], [1.133, 4.239, 14.623], [3.613, 4.005, 14.754], [1.564, 6.488, 16.303]]}, "run_times": ["melt and quench of 2 cells with the learned potential PET-MAD, 64 runs (164 atoms): 2,437 to 4,564 s each on 4 vCPUs (AMD EPYC, Intel Xeon).", "r²SCAN relaxation, 128 runs (164 atoms): 139 to 1,220 s each on 16 vCPUs (AMD EPYC, Intel Xeon).", "HSE06 single point, 4 runs (164 atoms): 522 to 1,167 s each on 16 vCPUs (AMD EPYC, Intel Xeon)."]}